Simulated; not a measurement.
{"formula": "Co3Ni", "space_group": "Pmmn", "property": "plasma frequency and Fermi velocity", "method": {"name": "r²SCAN", "program": "The DFT code and BoltzTraP2 26.3.1", "known_error": "In our tests on 28 metals, its plasma frequencies missed the measured ones by 13% in the median and were mostly too high, most of all in the magnets Fe and FeSn, at 1.7 and 2.6 times the measured."}, "notes": ["BoltzTraP2 interpolated the bands from 6928 irreducible k-points. The sums over the Fermi surface are at 300 K, without spin–orbit coupling. The plasma frequency is Drude's, unscreened. All electrons are taken to have one mean free path λ, which isn't calculated. Correlations that make electrons heavier are left out.", "These are the figures of the magnetic order that is given, and can change much with that order.", "The remaining notes are on the crystal's structure and ground state.", "r²SCAN puts the magnetic metals Cr, Fe and Co too low in energy beside many of their compounds, so one that has been made can seem unstable, most of all where that element is among its competing phases.", "r²SCAN can give a metal moments that are too large, or that the real one lacks, and can choose the wrong order."], "caution": "The crystal's structure or ground state is in some doubt; see the notes after the results.", "structure": {"origin_choice": 2, "cell": {"a": 3.999, "b": 4.961, "c": 4.271}, "sites": [["Co", "2a", 0.25, 0.25, 0.17], ["Co", "4e", 0.25, 0.502, 0.6671], ["Ni", "2b", 0.25, 0.75, 0.1691]], "relaxed_in": "r²SCAN", "starting_structure": "a calculated one from the Alexandria database"}, "values": {"plasma_frequency_eV": 6.23, "rms_fermi_velocity_1e5_m_per_s": 5.48, "resistivity_times_mean_free_path_1e-16_ohm_m2": 9.16, "lowest_plasma_frequency_eV": 6.14, "highest_plasma_frequency_eV": 6.33, "resistivity_times_mean_free_path_along_best_axis_1e-16_ohm_m2": 7.78, "resistivity_times_mean_free_path_along_worst_axis_1e-16_ohm_m2": 10.1, "spin_polarisation_of_current_percent": 72}, "ground_state": {"method": "r²SCAN", "program": "dft", "energy_above_hull_meV_per_atom": 6, "magnetic_order": "ferromagnetic"}, "notes_on_the_results": {"notes": ["The plasma frequency is 6.33 eV along a, 6.23 along b and 6.14 along c, with a root mean square of 6.23.", "The resistivity times λ is 7.78 × 10⁻¹⁶ Ω m² along a, 10.0 along b and 10.1 along c, with a harmonic mean of 9.16.", "The mean plasma frequency is 5.78 eV for the majority spin and 2.34 eV for the minority spin, which add in squares. In these sums the two spins have 0.13 and 0.40 states per eV and atom, with root-mean-square velocities of 10.2 and 2.37 × 10⁵ m/s. With one relaxation time, the current's spin polarisation is 72%, in favour of the majority spin.", "The remaining notes are on the crystal's structure and ground state.", "The crystal lies 6 meV per atom above another structure of this formula, one from the Materials Project in space group P6_3/mmc."]}, "run_times": {"this_property": ["r²SCAN single point with band energies, 31 runs (8 atoms, 1,008 k-points, spin-polarised): from 20 s (bands at 320 k-points) to 37 s (bands at 390 k-points) on 16 vCPUs (AMD EPYC), summing to 13 min.", "BoltzTraP2, band interpolation and Boltzmann transport, 4 runs (8 atoms): from 30 s (18 bands, 160 irreducible k-points) to 70 s (20 bands, 2,628 irreducible k-points) on 4 vCPUs (AMD EPYC), summing to 2.9 min.", "BoltzTraP2, band interpolation and Boltzmann transport (8 atoms, 20 bands, 6,928 irreducible k-points): 3.4 min on 32 vCPUs (Intel Xeon).", "Together these used 5.4 vCPU-hours."]}}